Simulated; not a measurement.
{"formula": "MnOSe", "space_group": "Pnma", "property": "band gap and magnetic moments under pressure", "method": {"name": "r²SCAN+rVV10, from cells of slightly less and more volume with the shape and atoms relaxed, at 0 K", "program": "dft", "known_error": "In our tests of r²SCAN on nine mostly stiff crystals without moments, the gap's dE/d ln V was on average 1.0 eV from the measured one and its dE/dP 7 meV per GPa, though a soft crystal's error per GPa can be many times that, and those tests say nothing of a magnet's slopes."}, "notes": ["Its molecules, chains or layers are only weakly bound to one another, so the modulus, and any slope per GPa, is rough.", "The remaining notes are on the crystal's structure and ground state.", "Without a U, the gap in r²SCAN+rVV10 of a compound with moments on an open d shell can be several times too narrow.", "r²SCAN+rVV10 can choose the wrong magnetic order, or give one to a crystal that really has none."], "caution": "Some of these results are doubtful; see the notes after them.", "values": {"gap_slope_with_pressure_meV_per_GPa": -4.6, "gap_slope_with_log_volume_eV": 0.16, "least_direct_gap_slope_with_log_volume_eV": 0.13, "log_moment_slope_with_log_volume": 0.18, "hydrostatic_bulk_modulus_GPa": 35.2}, "structure": {"cell": {"a": 5.494, "b": 3.168, "c": 10.77}, "sites": [["Mn", "4c", 0.2161, 0.25, 0.0003], ["O", "4c", 0.4161, 0.25, 0.5848], ["Se", "4c", 0.0784, 0.25, 0.3641]], "relaxed_in": "r²SCAN+rVV10", "starting_structure": "a calculated one from the Alexandria database"}, "ground_state": {"method": "r²SCAN+rVV10", "program": "dft", "energy_above_hull_meV_per_atom": 141, "band_gap_eV": 0.17, "magnetic_order": "antiferromagnetic"}, "notes_on_the_results": {"notes": ["With 1% less and more volume (steps of 0.01 in ln V), and the shape and atoms relaxed, in the same magnetic order, the pressure changes by +0.37 and −0.33 GPa, which is a bulk modulus of 35.2 GPa. Each 1% of volume changes a by 0.10%, b by 0.10% and c by 0.80%.", "The r²SCAN+rVV10 gap changes by −1 meV when squeezed and by +2 meV when stretched, so dE/d ln V is 0.16 eV and dE/dP is −4.6 meV per GPa.", "The least direct gap changes by −1 meV when squeezed and by +2 meV when stretched, so its dE/d ln V is 0.13 eV and its dE/dP is −3.7 meV per GPa.", "The integral of the spin density's size, which is 1.20 μB per atom, changes by −0.18% when squeezed and by +0.17% when stretched, so d ln m/d ln V is 0.18.", "A slope of under 1 eV in the volume is within the method's error, so even its sign is unsure.", "The remaining notes are on the crystal's structure and ground state.", "In its magnetic order, a distortion strains the crystal by up to 0.3%, which is averaged out in the structure that is given."]}, "run_times": {"this_property": ["r²SCAN+rVV10 relaxation in a fixed cell, 7 runs (24 atoms, 108 k-points, spin-polarised): from 32 s (1 step) to 85 s (5 steps) on 16 vCPUs (AMD EPYC), summing to 6.7 min.", "r²SCAN+rVV10 single point with band energies, 3 runs (24 atoms, 108 k-points, bands at 134 k-points, spin-polarised): 48 to 55 s each on 16 vCPUs (AMD EPYC), summing to 2.6 min.", "Together these used 2.5 vCPU-hours."]}}